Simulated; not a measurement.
{"subject": "Diffusion of one Re adatom on Ag(110)", "series": ["Adatoms on Ag(110), in which the adatom changes", "Re adatoms on metals' fcc (110) faces, in which the substrate's metal changes"], "substrate": "The cell has Ag₈₄ and one adatom, in 11.53 × 12.23 Å at 90°, and is 24.1 Å high. It was cut from the fcc crystal (a = 4.077 Å in r²SCAN+rVV10), with close-packed rows along x, and its lowest 36 atoms are held. The clean slab was relaxed in each semilocal method, also from one random shake, which found nothing lower by over 0.02 eV. No other reconstruction was tried, whatever the real face does.", "method": {"r²SCAN+rVV10": "Plane-wave PAW in the DFT code, with a cutoff of 450 eV (the middle of a smooth one), 3 × 3 k-points centred on Γ, Gaussian smearing of 0.15 eV extrapolated to zero, and a dipole correction. Spin is collinear, with a free moment. Each site and saddle is converged to 0.03 eV/Å on DFT's own forces, and each saddle's DFT curvature along its path is negative or nearly zero, unless a doubt says otherwise. Forces had an SCF tolerance of 1e-6 eV an atom, which is looser than the default. Each energy had the default, and the program's search for lower electronic states.", "PBEsol": "Converged in the same way at its own lattice constant (-0.6%), with a cutoff of 420 eV. Its points began at r²SCAN+rVV10's, and it had no search of its own for other sites or paths.", "RPBE": "Converged in the same way at its own lattice constant (+3.3%), with a cutoff of 420 eV. Its points began at r²SCAN+rVV10's, and it had no search of its own for other sites or paths.", "search": "The learned potential PET-MAD-S v1.6.0 and then PET-OMat-S v1.0.0, corrected to this case's 33 r²SCAN+rVV10 points, proposed the structures. From 7 unlike places it found 1 site and traced 2 paths between sites, and 2 exchanges with one surface atom, of which DFT followed the lowest if it came within about 0.6 eV of the hops. Every energy here is DFT's, but which sites a saddle joins, and the stability of each point in other directions, rest on that corrected potential.", "left_out": "The energies have no zero-point or thermal part, and no spin–orbit coupling. The cell is neutral, and the surface has no defects but those named."}, "known_errors": ["Against 87 measured barriers on flat faces, mostly of metals, r²SCAN+rVV10's median error is 26% (0.08 eV), more often too high than too low, which misses our mark of 20%. Between cases that share an adatom or a substrate and differ by over 0.1 eV, it has the right order in 169 of 186 pairs, with a mean error of 47% of the mean difference. The measurements have errors too, and those of different laboratories sometimes differ severalfold. On the 67 that all three have, the median errors are 25% in r²SCAN+rVV10, 26% in PBEsol and 19% in RPBE.", "Against 26 measured adsorption energies of metal atoms, nearly all on metals, r²SCAN+rVV10's median error is 26% (0.53 eV; always guessing the measured median gives 15%), and it binds too strongly in 21. That misses our mark of 10%.", "A harder search from other starts, begun on another potential, was made for 24 random cases of this sort. It changed none of 31 barriers by over 0.03 eV, and 2 more had a value in only one of the searches. Rearranged structures are only met by chance, and it met one over 0.1 eV below the usual search's lowest in 1 of those cases. In one its lowest site was 1.6 eV (20%) higher.", "In 15 random cases on flat metals, two more layers with a finer k-mesh and more vacuum changed barriers by a mean of 0.01 eV (2% of their mean size) and at most 0.03 eV, and adsorption energies by a mean of 0.04 eV (1% or less of their mean size) and at most 0.14 eV. In 1 case the larger cell gave no barrier. In one more the two cells' lowest sites were unlike structures, 2.8 eV apart.", "In 11 random cases on flat metals, a wider cell changed barriers by a mean of 0.01 eV (3% of their mean size) and at most 0.07 eV, and adsorption energies by a mean of 0.04 eV (1% of their mean size) and at most 0.11 eV. In one more the two cells' lowest sites were unlike structures, 1.1 eV apart."], "meanings": "An adsorption energy is from the clean slab and the free atom, and is negative where the atom binds. A barrier for hopping is the highest saddle on the lowest route that was found from the adatom's lowest site to a copy of it, less that site's energy. A structure counts as rearranged, and not as a site, if an atom of the slab has left its place, or if the adatom lies over 2 Å below where it would touch the slab from above (by covalent radii). In an exchange the adatom takes a surface atom's place, and that atom becomes the adatom. Its barrier also counts from the lowest site.", "doubts": ["Some of these results are doubtful; see the notes after them."], "energies_eV": {"barrier for hopping, in any other direction": {"r²SCAN+rVV10": 1.203, "PBEsol": 1.546, "RPBE": 1.027}, "barrier for exchange with a surface atom": {"r²SCAN+rVV10": 0.08, "PBEsol": 0.11, "RPBE": 0.055}, "adsorption energy": {"r²SCAN+rVV10": -2.991, "PBEsol": -3.413, "RPBE": -2.122}, "adsorption energy in the rearranged structure": {"r²SCAN+rVV10": -3.55}}, "not_found": ["r²SCAN+rVV10 has no barrier for hopping in the easiest direction, as it didn't converge on a saddle at the top of the path."], "agreement_between_methods": ["The adsorption energy spans 1.291 eV among these 3 methods, or 45% of their mean size.", "They agree on the sign of each energy that more than one of them gives."], "rates_per_second": {"about": "At 25, 100, 250 and 400 °C, for crossing one copy of that saddle from the site that its barrier counts from, by transition-state theory with no tunnelling or recrossing. Every method takes r²SCAN+rVV10's prefactors, which treat the adatom alone, on a held slab, as a quantum harmonic oscillator. The prefactors haven't been checked against measurements, and an error of 0.1 eV in a barrier changes a rate 49-fold at 25 °C and 5.6-fold at 400 °C.", "hopping, in any other direction": {"prefactor": "2.4e12, 2.4e12, 2.4e12, 2.4e12 (from vibrations of 1.7, 2.7 and 2.8 THz at the site, and 1.9 and 2.9 THz across the saddle)", "r²SCAN+rVV10": "1.1e-8, 1.3e-4, 6.1e0, 2.3e3", "PBEsol": "1.8e-14, 3.1e-9, 3.0e-3, 6.3e0", "RPBE": "1.0e-5, 3.2e-2, 3.0e2, 4.9e4", "fastest_over_slowest": "5.9e8, 1.0e7, 1.0e5, 7.7e3"}, "exchange with a surface atom": {"prefactor": "2.4e12, 2.4e12, 2.4e12, 2.4e12 (assumed to be that for hopping in any other direction, so these rates may be tenfold off or more)", "note": "The barrier is under 3 kT from 25 °C in RPBE, and from 100 °C in r²SCAN+rVV10, and from 250 °C in PBEsol. The motion is then no longer by separate hops, and the rate is only a scale.", "r²SCAN+rVV10": "1.1e11, 2.0e11, 4.0e11, 6.0e11", "PBEsol": "3.3e10, 7.8e10, 2.1e11, 3.6e11", "RPBE": "2.8e11, 4.3e11, 7.0e11, 9.2e11", "fastest_over_slowest": "8.5, 5.5, 3.4, 2.6"}}, "routes_in_r²SCAN+rVV10": {"barrier for hopping, in any other direction": "The route runs across the close-packed rows. On the corrected potential the route has 1 move, of 4.1 Å, and advances by (0.0, 4.1) Å.", "barrier for exchange with a surface atom": "On the corrected potential the Ag atom that is pushed out ends 4.9 Å from where the adatom was, across the close-packed rows."}, "sites_and_saddles_in_r²SCAN+rVV10": {"lowest site": {"place": "a hollow of the trough", "nearest_neighbours_A": "1 Ag at 2.69, 4 Ag at 2.78", "height_over_the_clean_slab's_outermost_atom_A": 1.18, "most_displaced_atom_of_the_slab": "Ag, by 0.20 Å", "adatom's_Bader_charge_e": 0.19, "adatom's_Hirshfeld_moment_muB": 3.85, "cell's_moment_muB": 3.96, "change_in_the_work_function_eV": 0.03, "atoms_around_the_adatom_A": "Re 0.00 0.00 0.00; Ag 0.01 0.00 -2.69; Ag -1.44 -2.09 -1.12; Ag -1.44 2.09 -1.12; Ag 1.45 2.08 -1.12; Ag 1.45 -2.08 -1.12; Ag -2.86 0.00 -2.47; Ag 2.87 0.00 -2.47"}, "saddle of the hop in another direction": {"energy_over_the_lowest_site_eV": 1.203, "place": "a short bridge, on a row", "nearest_neighbours_A": "2 Ag at 2.67", "height_over_the_clean_slab's_outermost_atom_A": 2.18, "most_displaced_atom_of_the_slab": "Ag, by 0.09 Å", "adatom's_Bader_charge_e": 0.22, "adatom's_Hirshfeld_moment_muB": 4.71, "cell's_moment_muB": 4.95, "change_in_the_work_function_eV": -0.15, "adatom's_rough_share_of_the_motion_along_the_path": 0.98, "atoms_around_the_adatom_A": "Re 0.00 0.00 0.00; Ag 1.52 0.01 -2.19; Ag -1.53 0.01 -2.19; Ag 0.00 -2.02 -3.50; Ag 0.00 2.04 -3.50; Ag 1.44 -4.06 -2.18; Ag -1.44 -4.06 -2.18; Ag 1.44 4.07 -2.18; Ag -1.44 4.07 -2.18; Ag 4.34 0.01 -2.18; Ag -4.34 0.01 -2.18"}, "saddle of the exchange": {"energy_over_the_lowest_site_eV": 0.08, "nearest_neighbours_A": "1 Ag at 2.66, 1 Ag at 2.69, 1 Ag at 2.71, 1 Ag at 2.88, 1 Ag at 2.91, 1 Ag at 3.18", "height_over_the_clean_slab's_outermost_atom_A": 0.94, "most_displaced_atom_of_the_slab": "Ag, by 0.90 Å, with its neighbours 1 Re at 2.69, 1 Ag at 2.72, 1 Ag at 2.74, 1 Ag at 2.88, 1 Ag at 2.94 Å", "adatom's_Bader_charge_e": 0.19, "adatom's_Hirshfeld_moment_muB": 3.76, "cell's_moment_muB": 3.83, "change_in_the_work_function_eV": 0.04, "adatom's_rough_share_of_the_motion_along_the_path": 0.36, "atoms_around_the_adatom_A": "Re 0.00 0.00 0.00; Ag 0.87 0.27 -2.50; Ag -0.67 -2.56 -0.47; Ag -0.68 2.48 -0.86; Ag 2.11 -1.74 -0.90; Ag -1.97 0.22 -2.13; Ag 2.14 2.17 -0.88; Ag -3.43 -1.83 -0.90; Ag -0.62 -1.81 -3.71"}, "end of the exchange": {"nearest_neighbours_A": "2 Ag at 2.78, 1 Ag at 2.79, 1 Ag at 2.80, 1 Ag at 2.81, 1 Ag at 2.85, 1 Ag at 2.87, 1 Ag at 2.89", "height_over_the_clean_slab's_outermost_atom_A": -0.07, "most_displaced_atom_of_the_slab": "Ag, by 2.72 Å, with its neighbours 1 Ag at 2.71, 1 Re at 2.78, 1 Ag at 2.80, 1 Ag at 2.81, 1 Ag at 2.85 Å", "place": "in the place of the atom that it pushed out", "adatom's_Bader_charge_e": 0.23, "adatom's_Hirshfeld_moment_muB": 3.28, "cell's_moment_muB": 3.62, "change_in_the_work_function_eV": -0.02, "atoms_around_the_adatom_A": "Re 0.00 0.00 0.00; Ag -1.36 -2.03 1.31; Ag 1.43 2.03 -1.26; Ag -1.45 2.03 -1.26; Ag 0.00 -0.01 -2.80; Ag 1.43 -2.08 -1.24; Ag 2.85 -0.02 0.07; Ag -2.87 0.00 0.10; Ag -1.45 -2.08 -1.40; Ag 2.88 -0.03 -2.76; Ag -2.90 -0.01 -2.76; Ag -0.01 4.05 0.07; Ag 0.01 -4.15 0.10"}}, "clean_surface": {"work_function_eV": {"r²SCAN+rVV10": 4.19, "PBEsol": 4.29, "RPBE": 3.98}, "top_layer's_d_band_centre_from_the_Fermi_level_eV": {"r²SCAN+rVV10": {"Ag": -4.32}}}, "free_atom": {"moment_muB": {"r²SCAN+rVV10": 5.0, "PBEsol": 5.0, "RPBE": 5.0}}, "notes_on_the_results": {"doubts": ["The search met a structure in which the atom has gone beneath the surface, or displaced or reacted with its atoms, and which is 0.56 eV lower in r²SCAN+rVV10. So any barriers are those of a metastable adatom. In r²SCAN+rVV10 that structure is the exchange's end."]}, "run_times": ["r²SCAN+rVV10 relaxation of a bulk metal in the DFT code (1 atoms): 8 s on 8 vCPUs (AMD EPYC).", "r²SCAN+rVV10 relaxation of a clean slab (84 atoms): 518 s on 16 vCPUs (AMD EPYC).", "search for sites and paths on the learned potential PET-MAD-S v1.6.0 (85 atoms): 372 s on 8 vCPUs (AMD EPYC).", "r²SCAN+rVV10 single points that steer the search in the DFT code, 7 runs (85 atoms): 15 to 25 s each on one H100.", "search for sites and paths on the learned potential PET-OMat-S v1.0.0, corrected to the DFT points so far, 4 runs (85 atoms): 99 to 357 s each on 8 vCPUs (AMD EPYC, Intel Xeon).", "r²SCAN+rVV10 points that settle a minimum, and its search for lower states, in the DFT code, 2 runs (85 atoms): 41 to 50 s each on one H100.", "r²SCAN+rVV10 points that settle a saddle, and its search for lower states, in the DFT code, 4 runs (85 atoms): 45 to 103 s each on one H100.", "r²SCAN+rVV10 single point of a clean slab, with the search for lower states, in the DFT code (84 atoms): 584 s on 16 vCPUs (AMD EPYC).", "r²SCAN+rVV10 states of a free atom in the DFT code (1 atoms): 34 s on 8 vCPUs (AMD EPYC).", "r²SCAN+rVV10 single points for the adatom's vibrations in the DFT code, 2 runs (85 atoms): 47 to 60 s each on one H100.", "PBEsol relaxation of a bulk metal in the DFT code (1 atoms): 8 s on 8 vCPUs (AMD EPYC).", "PBEsol relaxation of a clean slab, 2 runs (84 atoms): 24 to 316 s each on 16 vCPUs (AMD EPYC).", "PBEsol single point of a clean slab, with the search for lower states, in the DFT code (84 atoms): 492 s on 16 vCPUs (AMD EPYC).", "PBEsol states of a free atom in the DFT code (1 atoms): 11 s on 8 vCPUs (AMD EPYC).", "PBEsol points that settle a minimum, and its search for lower states, in the DFT code (85 atoms): 33 s on one H100.", "PBEsol points that settle a saddle, and its search for lower states, in the DFT code, 2 runs (85 atoms): 40 to 53 s each on one H100.", "RPBE relaxation of a bulk metal in the DFT code (1 atoms): 8 s on 8 vCPUs (AMD EPYC).", "RPBE relaxation of a clean slab, 2 runs (84 atoms): 24 to 328 s each on 16 vCPUs (AMD EPYC).", "RPBE single point of a clean slab, with the search for lower states, in the DFT code (84 atoms): 362 s on 16 vCPUs (AMD EPYC).", "RPBE states of a free atom in the DFT code (1 atoms): 10 s on 8 vCPUs (AMD EPYC).", "RPBE points that settle a minimum, and its search for lower states, in the DFT code (85 atoms): 34 s on one H100.", "RPBE points that settle a saddle, and its search for lower states, in the DFT code, 2 runs (85 atoms): 38 to 49 s each on one H100."]}